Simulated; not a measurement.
{"step": "IrO(CH2CHCHCH2)* → Ir(CH2CHCHCH2)* + O*", "face": "Ir(111)", "about": "Part of a network of reactions for the thermal atomic layer deposition of Ir on itself. The slab was cut from the crystal at rev-vdW-DF2's lattice (a = 3.859 Å), and is 11.1 Å thick, with its lowest 67% of atoms held. In rev-vdW-DF2's tests of this slab with Cl, CO and an adatom, a finer k-mesh than the energies' moved an energy of adsorption by up to 0.02 eV (1.0%), a wider cell (where the site was the same) by 0.05 eV (2.3%), and more held layers by 0.06 eV (2.9%), where the percentages are of those energies' mean size.", "method": "Plane-wave PAW DFT in our DFT code. rev-vdW-DF2 made the structures and vibrations, from starts that learned potentials proposed, and r²SCAN+rVV10, optB88-vdW and RPBE are single points on those structures. optB88-vdW is close kin to rev-vdW-DF2, so their agreement shows little, and RPBE has no dispersion, so it binds large fragments too weakly. A star marks what is adsorbed. Each fragment is alone in its cell on a clean face, where a film that grows is crowded and rough. Energies are electronic, with no zero-point energy unless they say so. The slab is Ir96, with its lowest 64 atoms held, in a cell of 1.03 nm² by 30 Å, with a dipole correction. Its k-mesh is 2×2 shifted for structures and 3×3 shifted for energies, which are extrapolated from a Gaussian smearing of 0.2 eV. Each energy had a search for lower electronic states. rev-vdW-DF2's also tested for a magnet, and the other methods have spin only where it found one. Wavenumbers are with the slab held still, so by the reduced mass the stretch of a bond to one of its atoms is too low, by up to about half where that atom is much the lighter. Reactants and products are each at their lowest found, and apart, from runs that aren't among those timed here. Atoms count as bonded within 1.22 times the sum of their covalent radii plus 0.1 Å, and hollows of different stacking aren't told apart.", "search": "The learned potential PET-MAD began 18 scans and 40 guesses with the bonds half made, and refined the lowest, which it also tried at 24 other places. Another learned potential climbed from 32 copies of the lowest tops. DFT tried 4 of the lowest paths, and a lower one may exist. Moves between sites and conformers are taken to be faster than the step. One calculator jumped between all these structures, which is the likely cause of any warning on its trajectory's energy.", "known_errors": ["Against 15 barriers of small molecules on Ru, Rh, Ir and NiAl, derived from measurements (three are those of functionals that match molecular beams, one of them RPBE), the mean absolute error was 0.41 eV (46% of the mean size) in rev-vdW-DF2, 0.50 (55%) in r²SCAN+rVV10, 0.35 (39%) in optB88-vdW and 0.16 (18%) in RPBE. On average rev-vdW-DF2 put the 7 from the gas 0.56 eV (77%) too low, the 5 splittings on the surface 0.29 eV (31%) too low and the 3 recombinations 0.28 eV (22%) too high. In rev-vdW-DF2, 29 differences between them of over 0.2 eV (0.87 on average) were 58% off, and 86% had the right sign. So rev-vdW-DF2 missed our pass mark (0.2 eV and 25%, with differences under 50% off and 85% right in sign). RPBE met it. Trends between faces are barely tested. No measured case had a halogen, a precursor or a large ligand, or was on Mo or a silicide.", "In all 26 whole reactions that were checked against tabulated enthalpies (of metal halides, carbonyls and RuO₄), all four methods put the way from the gaseous precursor to the film too far uphill, by a mean 1.6 to 1.9 eV a molecule (47% to 57% of the mean size). Their spread doesn't show this error, and how it's shared among the steps is unknown.", "A random 162 steps were searched again on PET-MAD alone, about three times as hard and from another seed. In rev-vdW-DF2 its top was over 0.1 eV lower (about 14% of a typical barrier) in 24, and that much higher in 11. Only 10 of the lower ones were converged saddles that lead to the products, and those were at most 0.5 eV lower.", "As a test of the program alone, VASP made r²SCAN+rVV10 single points on the same structures for 1099 steps of smaller fragments without spin. Its barriers differed from our DFT code's by a mean 0.004 eV (0.6% of their mean size), and by at most 0.03."], "outcome": "The top is a saddle that was converged on DFT's forces, with a negative curvature along its mode. DFT relaxations from its two sides gave the structures before and after it. Those could stop at 0.05 eV/Å, so either may be a shelf and no true minimum.", "top_above_the_reactants_eV": {"rev-vdW-DF2": 0.48, "r²SCAN+rVV10": 0.56, "optB88-vdW": 0.45, "RPBE": 0.32, "range": "0.24 eV, 53% of their mean size (0.11 eV without RPBE)"}, "reaction_energy_eV": {"rev-vdW-DF2": 0.01, "r²SCAN+rVV10": 0.09, "optB88-vdW": -0.01, "RPBE": -0.36, "range": "0.45 eV, 383% of their mean size (0.10 eV without RPBE)", "signs": "differ, but only by RPBE's"}, "rates": {"about": "By transition-state theory, at kT/h over the highest in free energy of the top and the two sides, with no tunnelling, diffusion or count of equivalent paths. Where two fragments meet, a constant is per site, and is to be multiplied by both coverages. The adsorbate's atoms vibrate harmonically on a rigid slab, with imaginary modes and those under 50 cm⁻¹ raised to that, which understates the entropy of what is loosely bound.", "°C": [200, 300, 400], "forward": {"rev-vdW-DF2_zero_point_change_to_the_top_eV": -0.02, "rev-vdW-DF2_prefactor_over_the_top_at_300_°C_per_s": "1.1e+13", "log10_rate_constant_per_s": {"rev-vdW-DF2": [8.1, 9.0, 9.7], "r²SCAN+rVV10": [7.3, 8.3, 9.0], "optB88-vdW": [8.5, 9.3, 9.9], "RPBE": [9.8, 10.4, 10.9], "range": [2.5, 2.1, 1.9], "range_without_RPBE": [1.2, 1.0, 0.9]}}, "backward": {"rev-vdW-DF2_zero_point_change_to_the_top_eV": -0.03, "rev-vdW-DF2_prefactor_over_the_top_at_300_°C_per_s": "1.3e+12", "log10_rate_constant_per_s": {"rev-vdW-DF2": [7.4, 8.3, 8.9], "r²SCAN+rVV10": [7.4, 8.2, 8.8], "optB88-vdW": [7.5, 8.3, 8.9], "RPBE": [5.2, 6.4, 7.3], "range": [2.3, 1.9, 1.6], "range_without_RPBE": [0.1, 0.1, 0.1]}}}, "in_rev-vdW-DF2": {"apart": {"IrO(CH2CHCHCH2)*": "Ir to 3 Ir; C to 1 Ir (×3); O to 1 Ir", "Ir(CH2CHCHCH2)*": "Ir to 3 Ir", "O*": "O to 3 Ir"}, "along_the_path": {"before": {"eV_against_the_top_on_the_structures_mesh": -0.08, "parting_Ir1–O12_Å": 2.11, "bonded": "Ir to 3 Ir; C to 1 Ir; O to 2 Ir"}, "top": {"eV_against_the_top_on_the_structures_mesh": 0.0, "parting_Ir1–O12_Å": 2.42, "bonded": "Ir to 3 Ir; C to 1 Ir; O to 2 Ir"}, "after": {"eV_against_the_top_on_the_structures_mesh": -0.26, "parting_Ir1–O12_Å": 3.35, "bonded": "Ir to 4 Ir; C to 1 Ir; O to 3 Ir"}}, "at_the_top": {"bonds_to_the_slab_Å": {"Ir1–Ir(s)": [2.56, 2.58, 2.65], "C9–Ir(s)": [2.14], "O12–Ir(s)": [2.04, 2.06]}, "own_bonds_Å": {"Ir1–C2": 2.14, "Ir1–C5": 2.14, "C2–C5": 1.42, "Ir1–C7": 2.16, "C5–C7": 1.44, "C7–C9": 1.49}, "bader_charge_e": -0.57, "bader_charges_e": {"Ir1": 0.33, "C2": -0.12, "C5": -0.07, "C7": -0.06, "C9": -0.1, "O12": -0.79}, "work_function_eV": {"clean": 5.75, "with_it": 4.72}, "d_band_centre_of_the_bonded_atoms_when_clean_eV": -2.13, "largest_move_of_a_slab_atom_Å": 0.15, "wavenumbers_cm-1": "171i 51 75 104 112 140 192 271 319 342 397 459 477 516 573 692 716 865 891 905 923 1025 1066 1120 1167 1195 1272 1394 1410 1448 2939 2983 2994 3003 3058 3098", "structure_Å": "Ir1 0.00 0.00 2.08; C2 -0.28 -0.07 4.19; H3 -1.07 -0.72 4.58; H4 0.73 -0.27 4.57; C5 -0.61 1.23 3.71; H6 -1.64 1.60 3.70; C7 0.42 1.92 2.97; H8 1.46 1.80 3.31; C9 0.12 3.21 2.28; H10 -0.88 3.57 2.55; H11 0.86 3.97 2.57; O12 -1.19 -2.03 1.49; Ir(s) -1.29 0.84 0.04; Ir(s) 0.19 -1.59 0.05; Ir(s) 1.53 0.77 0.06; Ir(s) 0.15 3.16 0.14; Ir(s) -2.61 -1.57 0.07"}}, "run_times": ["a search for a fragment's poses with the learned potential PET-MAD (108 atoms): 709 s on 16 vCPUs (AMD EPYC).", "a search for a step's saddles with the learned potential PET-MAD (108 atoms): 1,626 s on 16 vCPUs (Intel Xeon).", "rev-vdW-DF2 search for a saddle and its ends in our DFT code, with the learned potential PET-MAD choosing the steps, 2 runs (108 atoms): 1,671 to 1,796 s each on 16 vCPUs (AMD EPYC, Intel Xeon).", "rev-vdW-DF2 relaxation of a slab in our DFT code (96 atoms): 58 s on 16 vCPUs (AMD EPYC).", "rev-vdW-DF2 single point on a slab in our DFT code, with a search for lower electronic states, 3 runs (96 to 108 atoms): 37 to 924 s each on 16 vCPUs (AMD EPYC, Intel Xeon).", "r²SCAN+rVV10 single point on a slab in our DFT code, with a search for lower electronic states, 2 runs (96 to 108 atoms): 276 to 671 s each on 16 vCPUs (AMD EPYC).", "optB88-vdW single point on a slab in our DFT code, with a search for lower electronic states, 2 runs (96 to 108 atoms): 70 to 165 s each on 16 vCPUs (AMD EPYC).", "RPBE single point on a slab in our DFT code, with a search for lower electronic states, 2 runs (96 to 108 atoms): 52 to 202 s each on 16 vCPUs (AMD EPYC, Intel Xeon).", "searches for saddles and their ends with a learned potential, and not DFT (108 atoms): 17 s on one shared H100.", "rev-vdW-DF2 force constants of an adsorbate by finite differences in our DFT code, 2 runs (108 atoms): 1,016 to 1,063 s each on 16 vCPUs (AMD EPYC)."]}